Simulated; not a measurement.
{"title": "First ligand exchange, on chlorinated α-Al₂O₃(0001), with 5.1 terminal Cl and 5.1 bridging OH per nm²: BCl₃ binds at O–H and loses Cl as HCl", "sort": "first ligand exchange", "process": "Steps of this sort occur in a precursor's half-cycle of atomic layer deposition. These molecules and this surface are one of many combinations that were calculated for comparison, and need not be a working process.", "equation": "O–H* + BCl₃ → O–BCl₂* + HCl", "notation": "A star marks what is bound to the surface.", "surface": "chlorinated α-Al₂O₃(0001), with 5.1 terminal Cl and 5.1 bridging OH per nm²", "molecules": ["BCl₃, boron trichloride", "HCl, hydrogen chloride"], "series": [{"series": "on several surfaces: BCl₃ binds at X–H and loses Cl as HCl", "what_changes": "the surface", "here": "chlorinated α-Al₂O₃(0001), with 5.1 terminal Cl and 5.1 bridging OH per nm²"}, {"series": "on chlorinated α-Al₂O₃(0001), with 5.1 terminal Cl and 5.1 bridging OH per nm²: MCl₃ binds at O–H and loses Cl as HCl", "what_changes": "the central atom M", "here": "B"}], "method": {"slab": "The slab was cut from the bulk crystal, with 4 Al–O₃–Al layers, of which the lowest is held. One HCl was split at each outer Al. Its back has the same ending, which is held too. The cell has r²SCAN+rVV10's own lattice constants. For this record DFT relaxed all but the 49 held atoms of the slab's 168 (Al₅₆H₁₄O₈₄Cl₁₄), in a periodic cell of 12.58 by 12.58 Å at 120° (1.37 nm²) that is 27.5 Å high. Any DFT that went into making the slab beforehand, as for its lattice constants, was done in our DFT code, another plane-wave PAW code.", "dft": "Plane-wave PAW DFT in VASP 6.6.1, with a cutoff of 500 eV, the Γ point alone, Gaussian smearing of 0.01 eV and a dipole correction. Each gas is one molecule in a box, at the same cutoff. The PAW datasets are VASP's Al, B_GW, Cl_h, H_GW and O_GW_new, whose projectors are applied in real space on slabs. Structures were converged on r²SCAN+rVV10's own forces, to 0.03 eV/Å unless a doubt says otherwise, by our optimiser, in which a learned potential only chooses the next point. Each energy is then a single point from a fresh start, with its total moment held at a whole number. Where a closed shell on a slab had orbitals that polarise easily, or a narrow gap, a start with opposed moments was tried too, and a triplet if that won, if the gap was narrow or, in r²SCAN+rVV10, if one atom had filled and empty levels close together. A molecule with a small gap was tried at other total moments. Other methods began from r²SCAN+rVV10's moments, and on a slab kept an open shell's total. The lowest state is given, and that search can miss a lower one. The values in HSE06-D3(BJ), rev-vdW-DF2 and RPBE are such single points on r²SCAN+rVV10's structures, and not those methods' own minima or saddles. RPBE has no dispersion term, so can put a state that dispersion binds, as it does a large adsorbed molecule, far too high. Short launches in RPBE start each run, seed its spins, and print the charges of r²SCAN+rVV10's orbitals, which they then hold still. Their energies and forces, of which VASP can warn, aren't used.", "search": "Paths were searched with the potential PET-MAD (PET-MAD-S 1.6, learned from r²SCAN without spin), with D3(BJ) added. From 6 choices of reacting atoms it relaxed 207 poses with the bonds half made, tried to climb from 24 of them to saddles, and drove the bonds from 20 other starts, and found 6 paths, repeats included. The choices were of these sorts: at an OH bonded to three Al, with that group's own hydrogen; at an O atom bonded to three Al, with the proton of a neighbour, an OH bonded to three Al. A second learned potential made 131 further searches for saddles and relaxed 200 poses of the adsorbed gas. The path that is given began as the second potential's proposal. 6 of the lowest paths were then tried in DFT. The record gives one that runs downhill from the gas if there is one, and otherwise the lowest, preferring those without side reactions. Each saddle has a negative curvature in DFT, and was followed down on both sides. A lower path, or another reaction altogether, may exist. Any barrier between the gas and the path's start wasn't searched for in DFT.", "zero_point_terms": "They are harmonic, from the vibrations of 9 atoms at and around the reacting bonds, with all the others held. Each is for r²SCAN+rVV10's own states, and needn't suit a method whose value is between others. DFT's are from central differences of 0.03 Å, which soften the turning of an X–H, so that a free H₂'s or HF's reads up to about 200i cm⁻¹. "}, "known_errors": ["This sort of step missed our check against measurements. Against 4 measured apparent activation energies, of silanes with silica's OH and of water with Al–CH₃, with zero-point terms added, r²SCAN+rVV10 was off by 0.27 eV on average (31% of their mean size), and too low in 2. On the same structures the error was 0.26 eV (30%) in HSE06-D3(BJ), 0.28 eV (33%) in rev-vdW-DF2, 0.48 eV (56%) in RPBE. Of 5 differences over 0.3 eV between those cases, r²SCAN+rVV10 had the right sign in 3, and was off by 0.45 eV (55%) on average. One reference was measured in supercritical CO₂, and one is our slope through two measured rates. No barrier of a metal precursor, or on a nitride, was checked. As a rough test of energies, one molecule's ligand exchanges in r²SCAN+rVV10 released this share of a whole cycle's measured heat, which includes the film's condensation: 72% for Al₂O₃. These checks, and any counts of repeated searches, are from calculations in our DFT code, another code. On our DFT code's structures for 81 cases, VASP's barriers and energies differed from that code's by a mean 0.016 eV in r²SCAN+rVV10 (1.4% of their mean size), by 0.009 eV or less in HSE06-D3(BJ) and RPBE (under 1%), and by 0.031 eV in rev-vdW-DF2 (3%). In the 38 quickest of 64 cases that were repeated whole, r²SCAN+rVV10's values differed by a median 0.013 eV (1%). But three of those searches ended with another path or site, and had values up to fourfold, or 1.5 eV, apart.", "In 97 random steps of this kind, searched with one potential, a second search with twice the tries found a path more than 0.1 eV lower, or one with no barrier, in 16, where barriers averaged 0.9 eV. Three slower ones hadn't ended, and neither search can find a mechanism that wasn't among its routes.", "In our DFT code, a finer k-mesh moved barriers and reaction energies by under 0.01 eV on average (under 1%), and by 0.17 eV at most.", "Energies are electronic ones, extrapolated to no smearing, with no zero-point, thermal or entropy terms and no spin–orbit coupling. They hold for this slab and coverage, and the slab's size wasn't varied for this case."], "doubts": ["Some of these results are doubtful; see the notes after them."], "reacting_bonds": {"site_and_mechanism": "at an OH bonded to three Al, with that group's own hydrogen", "bonds_to_form": ["H157–Cl170", "B169–O145"], "bonds_to_break": ["O145–H157"], "bonds_free_to_break_or_stay": ["B169–Cl170"]}, "outcome": "Two saddles were found on the path.", "values": [{"quantity": "barrier", "definition": "The energy of saddle 2 less that of the adsorbed complex. It's the path's largest rise from a minimum to a later saddle. The path itself starts 0.13 eV above the latter, and no barrier between those two was calculated.", "eV": {"r²SCAN+rVV10": 1.88, "HSE06-D3(BJ)": 1.83, "rev-vdW-DF2": 1.78, "RPBE": 2.74}, "agreement": "The slab's 3 methods with dispersion span 0.10 eV, or 5% of r²SCAN+rVV10's value.", "zero_point_term_to_add_eV": {"r²SCAN+rVV10": -0.15}}, {"quantity": "saddle's energy from the gas", "definition": "The energy of saddle 2 less that of the reactants apart. It's negative where the saddle lies below the gas's level.", "eV": {"r²SCAN+rVV10": 1.65, "HSE06-D3(BJ)": 1.56, "rev-vdW-DF2": 1.57, "RPBE": 2.85}, "agreement": "The slab's 3 methods with dispersion agree on the sign, and span 0.09 eV, or 5% of r²SCAN+rVV10's value. RPBE, without dispersion, has the same sign as r²SCAN+rVV10.", "zero_point_term_to_add_eV": {"r²SCAN+rVV10": -0.14}}, {"quantity": "reverse barrier, with further reactions", "definition": "The energy of saddle 2 less that of the path's end. It's the largest such rise on the way back from the path's end. It isn't that of the equation as written, since other bonds have changed too (in the path's end, Al152–Cl171 and Cl164–B169 formed, and B169–Cl171 parted).", "eV": {"r²SCAN+rVV10": 0.85, "HSE06-D3(BJ)": 0.87, "rev-vdW-DF2": 0.82, "RPBE": 0.89}, "agreement": "The slab's 3 methods with dispersion span 0.05 eV, or 6% of r²SCAN+rVV10's value.", "zero_point_term_to_add_eV": {"r²SCAN+rVV10": -0.04}}, {"quantity": "largest rise", "definition": "Each method's own largest rise from one state to a later one, between the reactants and the products, among the states that it calculated. In r²SCAN+rVV10 it's from the adsorbed complex to saddle 2.", "eV": {"r²SCAN+rVV10": 1.88, "HSE06-D3(BJ)": 1.83, "rev-vdW-DF2": 1.78, "RPBE": 2.85}, "agreement": "The slab's 3 methods with dispersion span 0.10 eV, or 5% of r²SCAN+rVV10's value.", "zero_point_term_to_add_eV": {"r²SCAN+rVV10": -0.15}}, {"quantity": "adsorption energy", "definition": "The energy of the adsorbed complex less that of the reactants apart. It's negative where the gas binds, before it reacts. Only places near the reacting sites were searched.", "eV": {"r²SCAN+rVV10": -0.22, "HSE06-D3(BJ)": -0.27, "rev-vdW-DF2": -0.21, "RPBE": 0.11}, "agreement": "The slab's 3 methods with dispersion agree on the sign, and span 0.06 eV, or 27% of r²SCAN+rVV10's value. RPBE, without dispersion, has the opposite sign to r²SCAN+rVV10.", "zero_point_term_to_add_eV": {"r²SCAN+rVV10": 0.01}}, {"quantity": "reaction energy, with further reactions", "definition": "The energy of the products apart less that of the reactants apart. It's negative where the step releases energy. The surface after was relaxed from this path's end, and may not be in its lowest form. It isn't that of the equation as written, since other bonds have changed too (in the surface after the step, Al152–Cl171 and Cl164–B169 formed, and B169–Cl171 parted).", "eV": {"r²SCAN+rVV10": 0.94, "HSE06-D3(BJ)": 0.85, "rev-vdW-DF2": 0.9, "RPBE": 1.94}, "agreement": "The slab's 3 methods with dispersion agree on the sign, and span 0.09 eV, or 10% of r²SCAN+rVV10's value. RPBE, without dispersion, has the same sign as r²SCAN+rVV10.", "zero_point_term_to_add_eV": {"r²SCAN+rVV10": -0.13}}, {"quantity": "reaction energy to the lowest product found", "definition": "The same equation's energy, to the lowest product of a separate search over sites and conformers, which a learned potential proposed and DFT relaxed. No path to that product was calculated. This case's series take this value. Its route or site, before it relaxed: at an OH bonded to three Al, with that group's own hydrogen. In it O145 is bonded to B169, Al152 and Al120; B169 is bonded to O145, Cl170 and Cl172.", "eV": {"r²SCAN+rVV10": 0.94, "HSE06-D3(BJ)": 0.85, "rev-vdW-DF2": 0.9, "RPBE": 1.94}, "agreement": "The slab's 3 methods with dispersion agree on the sign, and span 0.09 eV, or 10% of r²SCAN+rVV10's value. RPBE, without dispersion, has the same sign as r²SCAN+rVV10."}, {"quantity": "reaction energy before anything leaves, with further reactions", "definition": "The energy of the path's end less that of the reactants apart. It isn't that of the equation as written, since other bonds have changed too (in the path's end, Al152–Cl171 and Cl164–B169 formed, and B169–Cl171 parted).", "eV": {"r²SCAN+rVV10": 0.8, "HSE06-D3(BJ)": 0.69, "rev-vdW-DF2": 0.76, "RPBE": 1.96}, "agreement": "The slab's 3 methods with dispersion agree on the sign, and span 0.11 eV, or 14% of r²SCAN+rVV10's value. RPBE, without dispersion, has the same sign as r²SCAN+rVV10.", "zero_point_term_to_add_eV": {"r²SCAN+rVV10": -0.1}}, {"quantity": "desorption energy of what leaves, with further reactions", "definition": "The energy of the products apart less that of the path's end. It includes the surface's relaxation afterwards, and no barrier to it was searched for. It isn't that of the equation as written, since other bonds have changed too (in the surface after the step, Al152–Cl171 and Cl164–B169 formed, and B169–Cl171 parted; in the path's end, Al152–Cl171 and Cl164–B169 formed, and B169–Cl171 parted).", "eV": {"r²SCAN+rVV10": 0.14, "HSE06-D3(BJ)": 0.16, "rev-vdW-DF2": 0.14, "RPBE": -0.02}, "agreement": "The slab's 3 methods with dispersion agree on the sign, and span 0.02 eV, or 14% of r²SCAN+rVV10's value.", "zero_point_term_to_add_eV": {"r²SCAN+rVV10": -0.02}}], "rate_constants": {"about": "log₁₀ of rates in s⁻¹ over one saddle at one site, by harmonic transition-state theory. Each takes its method's energies, and r²SCAN+rVV10's quantum vibrations of the atoms that the zero-point terms cover, with those under 50 cm⁻¹ raised to that. The spread is that of the methods with dispersion. It isn't the whole error, since tunnelling, other paths, anharmonic motion and the other atoms' entropy are left out. None is given where a barrier is too low for the theory, or from a molecule that the method binds by under 3kT. They haven't been checked against measurements, and aren't rates of growth or etching.", "tables": [{"of": "From the gas over saddle 2. It's for a free site and an ideal gas at 1 Torr, and holds while adsorbed molecules mostly desorb again. None is given where they would mostly fill the site. ", "rates": [{"celsius": 100, "log10_per_second": {"r²SCAN+rVV10": -18.8, "HSE06-D3(BJ)": -17.5, "rev-vdW-DF2": -17.7, "RPBE": -35.0}, "spread_in_decades": 1.3}, {"celsius": 200, "log10_per_second": {"r²SCAN+rVV10": -14.2, "HSE06-D3(BJ)": -13.2, "rev-vdW-DF2": -13.3, "RPBE": -26.9}, "spread_in_decades": 1.0}, {"celsius": 300, "log10_per_second": {"r²SCAN+rVV10": -11.1, "HSE06-D3(BJ)": -10.3, "rev-vdW-DF2": -10.4, "RPBE": -21.6}, "spread_in_decades": 0.8}, {"celsius": 400, "log10_per_second": {"r²SCAN+rVV10": -8.9, "HSE06-D3(BJ)": -8.2, "rev-vdW-DF2": -8.3, "RPBE": -17.9}, "spread_in_decades": 0.7}]}, {"of": "From the adsorbed complex over saddle 2. The molecule can desorb instead, so this doesn't rank gases by how readily they react. ", "rates": [{"celsius": 100, "log10_per_second": {"r²SCAN+rVV10": -10.6, "HSE06-D3(BJ)": -9.9, "rev-vdW-DF2": -9.3, "RPBE": null}, "spread_in_decades": 1.3}, {"celsius": 200, "log10_per_second": {"r²SCAN+rVV10": -5.5, "HSE06-D3(BJ)": -5.0, "rev-vdW-DF2": -4.5, "RPBE": null}, "spread_in_decades": 1.0}, {"celsius": 300, "log10_per_second": {"r²SCAN+rVV10": -2.2, "HSE06-D3(BJ)": -1.8, "rev-vdW-DF2": -1.4, "RPBE": null}, "spread_in_decades": 0.8}, {"celsius": 400, "log10_per_second": {"r²SCAN+rVV10": 0.1, "HSE06-D3(BJ)": 0.5, "rev-vdW-DF2": 0.8, "RPBE": null}, "spread_in_decades": 0.7}]}]}, "notes": ["Where two minima follow each other on the path, the saddle between them wasn't located. They can differ in conformation or in bonding.", "HSE06-D3(BJ)'s exact exchange is on VASP's coarser grid (PRECFOCK = Fast). "], "states": {"about": "All of these are r²SCAN+rVV10's, unless a key names another method. An atom's number is its place in the cell, and a bonded neighbour is any atom within about 1.3 times the sum of the covalent radii, which at a saddle can be a mere contact. Energies count from the surface before the step, with any arriving gas far away. An imaginary wavenumber is from DFT's curvature along a direction that the optimiser's model gave, so its size is roughly a lower limit. Stiff vibrations are the harmonic ones above 1300 cm⁻¹, of the atoms around the reacting bonds alone. A slab's gap and edges are those of the whole thin slab at its k-points, surface states and underside included, so they aren't the material's own. Where a molecule has no bound empty level, its LUMO is a state of its box. The dipole is the whole cell's, and is positive where its positive end is on top. Bader's charges are from VASP's smooth valence density, in basins that critic2 found, and in tests lay up to 0.23 e from those of our DFT code (about 6% of Si's, and 10% of H's). ", "in_order": [{"state": "the surface before the step", "is": "a minimum", "lengths_Å": {"O145–H157": 0.98}, "stiff_vibrations_per_cm": [3599], "bonded_neighbours_Å": {"O145": "H157 0.98, Al152 1.84, Al120 1.92, Al116 2.11", "H157": "O145 0.98"}, "bader_charges_e": {"O145": -1.53, "H157": 0.67}, "gap_eV": {"r²SCAN+rVV10": 5.96, "HSE06-D3(BJ)": 6.88}, "band_edges_from_the_vacuum_eV": {"r²SCAN+rVV10": {"highest_filled": -8.77, "lowest_empty": -2.81}, "HSE06-D3(BJ)": {"highest_filled": -9.46, "lowest_empty": -2.58}}, "dipole_e_Å": -0.01}, {"state": "the arriving gas", "is": "a molecule of BCl₃", "lengths_Å": {"B169–Cl170": 1.74}, "bonded_neighbours_Å": {"B169": "Cl170 1.74, Cl171 1.74, Cl172 1.74", "Cl170": "B169 1.74"}, "bader_charges_e": {"B169": 2.09, "Cl170": -0.69}, "homo_lumo_gap_eV": {"r²SCAN+rVV10": 5.67, "HSE06-D3(BJ)": 6.54}}, {"state": "the adsorbed complex", "is": "a minimum off the path, the lowest that was found with the gas whole, which may lie at another site", "energy_eV": -0.22, "lengths_Å": {"B169–Cl170": 1.74, "B169–Cl163": 3.47, "Cl172–Cl164": 3.73}, "stiff_vibrations_per_cm": [3595], "bonded_neighbours_Å": {"Cl163": "Al154 2.09", "Cl164": "Al152 2.09", "B169": "Cl170 1.74, Cl172 1.74, Cl171 1.74", "Cl170": "B169 1.74", "Cl172": "B169 1.74"}, "bader_charges_e": {"Cl163": -0.8, "Cl164": -0.8, "B169": 2.08, "Cl170": -0.69, "Cl172": -0.69, "sum over the atoms from the gas": 0.0}, "gap_eV": {"r²SCAN+rVV10": 5.16, "HSE06-D3(BJ)": 6.11}, "dipole_e_Å": -0.03}, {"state": "the path's start", "is": "a minimum", "energy_eV": -0.1, "lengths_Å": {"H157–Cl170": 2.4, "B169–O145": 4.39, "O145–H157": 0.98, "B169–Cl170": 1.77}}, {"state": "saddle 1", "is": "a saddle", "energy_eV": 1.09, "lengths_Å": {"H157–Cl170": 1.31, "B169–O145": 4.25, "O145–H157": 2.13, "B169–Cl170": 2.19}, "angles_deg": {"O145–H157–Cl170": 145, "B169–Cl170–H157": 103, "H157–O145–B169": 35, "Cl170–B169–O145": 50}, "stiff_vibrations_per_cm": [2596], "bonded_neighbours_Å": {"O145": "Al152 1.72, Al120 1.83, Al116 1.93", "H157": "Cl170 1.31", "B169": "Cl172 1.74, Cl171 1.75, Cl164 1.92, Cl170 2.19", "Cl170": "H157 1.31, B169 2.19"}, "bader_charges_e": {"O145": -1.64, "H157": 0.37, "B169": 1.99, "Cl170": -0.28}, "gap_eV": {"r²SCAN+rVV10": 5.23, "HSE06-D3(BJ)": 6.2}, "dipole_e_Å": 0.54, "other_bonds_since_the_reactants": "Cl164–B169 formed"}, {"state": "intermediate 1", "is": "a minimum", "energy_eV": 0.79, "lengths_Å": {"H157–Cl170": 1.44, "B169–O145": 4.34, "O145–H157": 3.45, "B169–Cl170": 1.98}, "other_bonds_since_the_reactants": "Cl164–B169 formed"}, {"state": "intermediate 2", "is": "a minimum", "energy_eV": 0.79, "lengths_Å": {"H157–Cl170": 1.28, "B169–O145": 3.9, "O145–H157": 7.96, "B169–Cl170": 6.15}, "other_bonds_since_the_reactants": "Al152–Cl171 and Cl164–B169 formed, and Al152–Cl164 parted"}, {"state": "saddle 2", "is": "a saddle", "energy_eV": 1.65, "lengths_Å": {"H157–Cl170": 1.28, "B169–O145": 2.05, "O145–H157": 7.97, "B169–Cl170": 7.14}, "angles_deg": {"O145–H157–Cl170": 117, "B169–Cl170–H157": 84, "H157–O145–B169": 62, "Cl170–B169–O145": 119}, "imaginary_wavenumber_per_cm": 288, "stiff_vibrations_per_cm": [2912], "bonded_neighbours_Å": {"O145": "Al152 1.75, Al120 1.90, Al116 2.11", "H157": "Cl170 1.28", "B169": "Cl172 1.72, Cl164 1.73, Cl171 1.95", "Cl170": "H157 1.28"}, "bader_charges_e": {"O145": -1.58, "H157": 0.31, "B169": 2.01, "Cl170": -0.32}, "gap_eV": {"r²SCAN+rVV10": 5.07, "HSE06-D3(BJ)": 6.08}, "dipole_e_Å": 0.15, "other_bonds_since_the_reactants": "Al152–Cl171 and Cl164–B169 formed, and Al152–Cl164 parted"}, {"state": "the path's end", "is": "a minimum", "energy_eV": 0.8, "lengths_Å": {"H157–Cl170": 1.28, "B169–O145": 1.4, "O145–H157": 7.55, "B169–Cl170": 7.42}, "stiff_vibrations_per_cm": [2897], "bonded_neighbours_Å": {"O145": "B169 1.40, Al152 1.83, Al120 2.07", "H157": "Cl170 1.28", "B169": "O145 1.40, Cl164 1.73, Cl172 1.73", "Cl170": "H157 1.28"}, "bader_charges_e": {"O145": -1.67, "H157": 0.32, "B169": 2.16, "Cl170": -0.33}, "gap_eV": {"r²SCAN+rVV10": 4.55, "HSE06-D3(BJ)": 5.51}, "dipole_e_Å": -0.13, "other_bonds_since_the_reactants": "Al152–Cl171 and Cl164–B169 formed, and Al116–O145, Al152–Cl164 and B169–Cl171 parted"}, {"state": "the surface after the step", "is": "a minimum", "lengths_Å": {"B169–O145": 1.4}, "bonded_neighbours_Å": {"O145": "B169 1.40, Al152 1.83, Al120 2.07", "B169": "O145 1.40, Cl164 1.73, Cl172 1.73"}, "bader_charges_e": {"O145": -1.67, "B169": 2.16}, "gap_eV": {"r²SCAN+rVV10": 4.87, "HSE06-D3(BJ)": 5.75}, "band_edges_from_the_vacuum_eV": {"r²SCAN+rVV10": {"highest_filled": -8.34, "lowest_empty": -3.47}, "HSE06-D3(BJ)": {"highest_filled": -8.98, "lowest_empty": -3.23}}, "dipole_e_Å": 0.07, "other_bonds_since_the_reactants": "Al152–Cl171 and Cl164–B169 formed, and Al116–O145, Al152–Cl164 and B169–Cl171 parted"}, {"state": "the leaving gas", "is": "a molecule of HCl", "lengths_Å": {"H157–Cl170": 1.28}, "stiff_vibrations_per_cm": [2972], "bonded_neighbours_Å": {"H157": "Cl170 1.28", "Cl170": "H157 1.28"}, "bader_charges_e": {"H157": 0.29, "Cl170": -0.29}, "homo_lumo_gap_eV": {"r²SCAN+rVV10": 7.8, "HSE06-D3(BJ)": 8.31}}]}, "structures": {"about": "Positions in Å of the reacting groups and the atoms that hold them, with the vacuum along +z. The slab is periodic in its plane, so two bonded atoms may be printed a cell apart. The minima and saddles are r²SCAN+rVV10's.", "the path's start": "Al116 -2.74 6.75 14.02; Al120 -0.84 4.59 14.36; O145 -1.15 6.19 15.44; Al152 0.22 7.33 15.90; H157 -1.73 6.10 16.23; Cl164 0.89 7.82 17.85; B169 -1.28 6.54 19.82; Cl170 -2.31 6.88 18.42; Cl171 -1.18 7.74 21.06; Cl172 -0.46 5.03 19.93", "saddle 1": "Al116 -2.69 6.71 14.12; Al120 -0.86 4.63 14.37; O145 -1.26 6.15 15.30; Al152 0.07 7.19 15.68; H157 -2.05 6.41 17.26; Cl164 0.89 7.05 17.85; B169 -0.32 7.06 19.35; Cl170 -2.21 7.26 18.25; Cl171 -0.28 8.56 20.24; Cl172 -0.37 5.51 20.14", "saddle 2": "Al116 -2.72 6.72 14.13; Al120 -0.86 4.60 14.43; O145 -1.22 6.13 15.50; Al152 0.10 7.25 15.65; H157 -7.54 8.91 19.58; Cl164 -0.86 4.49 18.01; B169 -1.32 6.09 17.54; Cl170 -7.30 8.36 20.71; Cl171 0.15 7.33 17.87; Cl172 -2.81 6.81 18.03", "the path's end": "Al116 -2.81 6.77 13.96; Al120 -0.81 4.59 14.44; O145 -1.02 6.09 15.85; Al152 0.29 7.37 15.94; H157 -7.81 9.05 19.68; Cl164 -0.71 4.54 18.08; B169 -1.35 5.89 17.20; Cl170 -7.38 8.41 20.71; Cl171 1.02 7.96 17.85; Cl172 -2.29 7.07 18.05"}, "notes_on_the_results": {"doubts": ["By the path's end, Al152–Cl171 and Cl164–B169 formed, and B169–Cl171 parted too. The equation doesn't show that, and the energies include it."]}, "run_times": ["search for the step's paths with the learned potential PET-MAD and D3(BJ) (172 atoms): 8,391 s on 16 vCPUs (AMD EPYC).", "first guesses at the step's saddles with the learned potential PET-MAD and D3(BJ) (172 atoms): 594 s on 16 vCPUs (AMD EPYC).", "searches for saddles and their ends with a learned potential, and not DFT, 3 runs (172 atoms): 8 to 464 s each on one shared H100.", "turning groups about their bonds, with no energies: 3 s on 4 vCPUs (AMD EPYC).", "relaxations with a learned potential, and not DFT, 2 runs (170 to 172 atoms): 25 to 40 s each on one shared H100.", "checks of the proposed structures with the learned potential PET-MAD and D3(BJ), 2 runs (172 atoms): 51 to 300 s each on 8 vCPUs (AMD EPYC, Intel Xeon).", "r²SCAN+rVV10 relaxation in VASP, with the learned potential PET-MAD choosing the steps, 9 runs (168 to 172 atoms): 358 to 1,684 s each on 32 vCPUs (AMD EPYC, Intel Xeon).", "r²SCAN+rVV10 single point in VASP, after a rough start in RPBE, 15 runs (168 to 172 atoms): 326 to 518 s each on 32 vCPUs (AMD EPYC, Intel Xeon).", "r²SCAN+rVV10 relaxation of a molecule in VASP, with the learned potential PET-MAD choosing the steps, 2 runs (2 to 4 atoms): 55 to 182 s each on 8 vCPUs (AMD EPYC, Intel Xeon).", "r²SCAN+rVV10 single point of a molecule in VASP, after a rough start in RPBE, 2 runs (2 to 4 atoms): 105 to 108 s each on 8 vCPUs (AMD EPYC).", "r²SCAN+rVV10 search for saddles and their ends in VASP, with the learned potential PET-MAD choosing the steps (172 atoms): 17,893 s on 32 vCPUs (Intel Xeon).", "search for the lowest product with the learned potential PET-MAD and D3(BJ) (172 atoms): 445 s on 16 vCPUs (Intel Xeon).", "rev-vdW-DF2 single point in VASP, after a rough start in RPBE, 7 runs (168 to 172 atoms): 314 to 381 s each on 16 vCPUs (AMD EPYC, Intel Xeon).", "RPBE single point in VASP, after a rough start in RPBE, 7 runs (168 to 172 atoms): 286 to 343 s each on 16 vCPUs (AMD EPYC, Intel Xeon).", "HSE06-D3(BJ) single point in VASP, after a rough start in RPBE, 7 runs (168 to 172 atoms): 543 to 1,608 s each on 32 vCPUs (AMD EPYC, Intel Xeon).", "rev-vdW-DF2 single point of a molecule in VASP, after a rough start in RPBE, 2 runs (2 to 4 atoms): 46 to 49 s each on 8 vCPUs (AMD EPYC, Intel Xeon).", "RPBE single point of a molecule in VASP, after a rough start in RPBE, 2 runs (2 to 4 atoms): 14 to 19 s each on 8 vCPUs (AMD EPYC, Intel Xeon).", "HSE06-D3(BJ) single point of a molecule in VASP, after a rough start in RPBE, 2 runs (2 to 4 atoms): 30 to 34 s each on 8 vCPUs (AMD EPYC).", "r²SCAN+rVV10 force constants by finite differences in VASP, 6 runs (168 to 172 atoms): 4,243 to 12,189 s each on 32 vCPUs (AMD EPYC, Intel Xeon).", "r²SCAN+rVV10 force constants by finite differences in VASP, 2 runs (2 to 4 atoms): 332 to 737 s each on 8 vCPUs (AMD EPYC)."]}